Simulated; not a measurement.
{"formula": "CsBeScSe3", "space_group": "Cmcm", "property": "Bader charges", "method": {"name": "r²SCAN+rVV10, with Bader's analysis of the density", "program": "our DFT code", "known_error": "In our tests on over 100 crystals, our DFT code's and VASP's mean charges of an element differed by 0.01 e in the median, and by about 0.3 e at most, in perchlorates, where our DFT code's match a calculation with all the electrons."}, "notes": ["Sites are numbered by element in the order of the structure's list, and are given only where an element's atoms differ by 0.05 e or more.", "A Bader charge is not an oxidation state: in a salt it's usually smaller, and in an alloy it also counts how the atoms share the space.", "Our own script averages the atoms' charges, and gives any maximum of the density on a bond between two like atoms of a non-metal or metalloid to those atoms.", "The remaining notes are on the crystal's structure and ground state.", "The gap in r²SCAN+rVV10 is typically 20 to 30% too narrow, by our tests."], "values": {"mean_charges_e": {"Cs": 0.81, "Be": 1.63, "Sc": 1.81, "Se": -1.42}, "charges_of_unlike_sites_e": {"Se1": -1.45, "Se2": -1.4}, "mean_basin_volumes_Å3": {"Cs": 36.1, "Be": 2.5, "Sc": 10.5, "Se": 36.1}}, "structure": {"cell": {"a": 3.864, "b": 15.814, "c": 10.293}, "sites": [["Cs", "4c", 0, 0.2616, 0.25], ["Be", "4c", 0, 0.5387, 0.25], ["Sc", "4a", 0, 0, 0], ["Se", "4c", 0, 0.9521, 0.25], ["Se", "8f", 0, 0.3885, 0.565]], "relaxed_in": "r²SCAN+rVV10", "starting_structure": "a calculated one, made by putting other elements into a structure from the Materials Project or the Crystallography Open Database and relaxing it with the learned potential PET-OMat"}, "ground_state": {"method": "r²SCAN+rVV10", "program": "our DFT code", "energy_above_hull_meV_per_atom": 0, "magnetic_order": "none"}, "run_times": {"this_property": ["Our DFT code, r²SCAN+rVV10 single point with Bader charges (12 atoms, 120 k-points): 25 s on 4 vCPUs (AMD EPYC)."]}}